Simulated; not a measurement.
{"material": "amorphous ZrO₂ on InGaAs₂", "family": "amorphous oxides melted in DFT on cubic channels", "design": {"channel": "InGaAs2", "host": "Zr", "guest": null, "share": 0.5, "nitrogen": 0}, "what": "one periodic stack of amorphous ZrO₂ and InGaAs₂(001), with two interfaces", "formula": "Ga24In24Zr46As40O104", "method": "A stack is periodic, with two abrupt interfaces on InGaAs₂(001), and has no native oxide, interlayer, hydrogen or fixed charge. Both of the channel's faces end in Ga and In. The insulator has just enough extra anions to take the electrons of the faces' cut bonds. The channel is an unstrained, ordered cell of eight atoms, and not a random alloy. The insulator was first melted and quenched between the faces by the learned potential PET-MAD. It was melted again by Langevin dynamics in r²SCAN (420 eV, Γ point, steps of 3 fs, every mass set to 25 u), for 3.6 ps at 4500 K, and cooled over 8.1 ps. The channel was held as the potential had left it, and its outer three planes were freed below 1100 K. Then r²SCAN relaxed it for up to about eight steps at one k-point, with the channel's inner planes held, and lined up the two sides by the potentials at their atoms. The insulator's edges are medians over 6 cells of the glass alone, which PET-MAD quenched and r²SCAN relaxed. They are from PBE0 with 1/ε∞ of exact exchange, in one snapshot of PET-MAD's zero-point and 300 K vibrations. The channel's edges are HSE06's at r²SCAN's lattice, with the valence edge raised as spin–orbit coupling raises r²SCAN's. The code is our DFT code, but for the channel's lattice and spin–orbit shift and the glass's ε∞, which are VASP's.", "check_against_measurements": {"summary": "This method failed its check, on eight pairs whose measured values were already known, all by internal photoemission in one group. The insulator's conduction edge over the channel's valence edge was 0.46 eV off about its mean miss (root mean square), where 0.35 was asked. The same stacks gave about 0.6 without the DFT melt, and one value for every pair would give 0.22. The edge lay 0.4 eV too low on silicon, on average, with ZrO₂'s 0.9 eV too low, and 0.4 eV too high on Ge and GaAs. Barriers for holes weren't scored. The channel's gap, which the barrier for electrons subtracts, is unchecked, as are the density, the permittivity and the bonds.", "properties": {}}, "caveats": ["The channel's faces keep much of the shape that the potential gave them. In trials, about three quarters of silicon's bonds to the insulator outlasted the DFT melt, and a third of Ge's and GaAs's. A silica-rich glass may melt only in part, as half or more of a silica layer's bonds outlasted it too.", "A stack has a gap if r²SCAN gives it over 0.3 eV at its one k-point. The others are averaged in, and the mean is unsound if they are the majority.", "By our own rule, a cell is partly crystallised if its cations' strongest Bragg peak is over half a perfect crystal's. Glassy ones have 0.15 to 0.4 of it, and some lie between.", "The hybrid's gaps of these glasses can miss those of real films by about 2 eV either way. Silica's is 9.9 eV against a measured 8.9 (Afanas'ev and Stesmans, 2000)."], "this_stack": {"electron_barrier_ev": 2.294, "hole_barrier_ev": 2.633, "r2scan_gap_at_one_k_point_ev": 1.29}, "mean_of_all_stacks": {"electron_barrier_ev": 2.298, "hole_barrier_ev": 2.629, "percent_with_a_gap": 100.0}, "partly_crystallised": false, "strongest_bragg_peak_of_the_cations": 0.314, "mean_atom_of_the_channel_faces": {"bonds_to_insulator_anions": 2.438, "bonds_to_insulator_cations": 0.0, "bonds_along_the_face": 0.0, "share_with_under_four_bonds": 0.0}, "largest_force_left_ev_angstrom": 0.086, "without_the_dft_melt": {"electron_barrier_ev": 2.288, "hole_barrier_ev": 2.639}, "share_of_face_bonds_that_outlasted_the_dft_melt": 0.38, "share_of_insulator_bonds_that_outlasted_it": 0.15, "oxygen_oxygen_bonds": 0, "structure_from_learned_potential": {"lattice_angstrom": [[11.782, 0.0, 0.0], [0.0, 11.782, 0.0], [0.0, 0.0, 30.688]], "sites_fractional": [["Ga", 0.0167, 0.0305, 0.4807], ["In", 0.2651, 0.2262, 0.4848], ["Ga", 0.0146, 0.4892, 0.4863], ["In", 0.2072, 0.726, 0.4735], ["Ga", 0.5543, 0.9844, 0.4889], ["In", 0.7704, 0.2878, 0.4796], ["Ga", 0.5304, 0.5479, 0.4694], ["In", 0.7673, 0.7135, 0.4907], ["As", 0.1252, 0.3623, 0.4357], ["As", 0.4098, 0.116, 0.4371], ["As", 0.1126, 0.8896, 0.4314], ["As", 0.3782, 0.6375, 0.4306], ["As", 0.6131, 0.3841, 0.4331], ["As", 0.886, 0.139, 0.4335], ["As", 0.6441, 0.862, 0.4346], ["As", 0.8993, 0.6185, 0.4337], ["Ga", 0.0048, 0.2571, 0.3842], ["In", 0.2621, 0.0091, 0.3856], ["Ga", 0.998, 0.7531, 0.3845], ["In", 0.2454, 0.4932, 0.3849], ["Ga", 0.4967, 0.2487, 0.3848], ["In", 0.7545, 0.004, 0.3852], ["Ga", 0.5084, 0.7632, 0.3844], ["In", 0.7568, 0.5071, 0.384], ["As", 0.1151, 0.125, 0.3359], ["As", 0.385, 0.375, 0.3359], ["As", 0.1151, 0.625, 0.3359], ["As", 0.385, 0.875, 0.3359], ["As", 0.6151, 0.125, 0.3359], ["As", 0.885, 0.375, 0.3359], ["As", 0.6151, 0.625, 0.3359], ["As", 0.885, 0.875, 0.3359], ["Ga", 0.0, 0.0, 0.2879], ["In", 0.25, 0.25, 0.2879], ["Ga", 0.0, 0.5, 0.2879], ["In", 0.25, 0.75, 0.2879], ["Ga", 0.5, 0.0, 0.2879], ["In", 0.75, 0.25, 0.2879], ["Ga", 0.5, 0.5, 0.2879], ["In", 0.75, 0.75, 0.2879], ["As", 0.1151, 0.375, 0.2399], ["As", 0.385, 0.125, 0.2399], ["As", 0.1151, 0.875, 0.2399], ["As", 0.385, 0.625, 0.2399], ["As", 0.6151, 0.375, 0.2399], ["As", 0.885, 0.125, 0.2399], ["As", 0.6151, 0.875, 0.2399], ["As", 0.885, 0.625, 0.2399], ["Ga", 0.0, 0.25, 0.192], ["In", 0.25, 0.0, 0.192], ["Ga", 0.0, 0.75, 0.192], ["In", 0.25, 0.5, 0.192], ["Ga", 0.5, 0.25, 0.192], ["In", 0.75, 0.0, 0.192], ["Ga", 0.5, 0.75, 0.192], ["In", 0.75, 0.5, 0.192], ["As", 0.1151, 0.125, 0.144], ["As", 0.385, 0.375, 0.144], ["As", 0.1151, 0.625, 0.144], ["As", 0.385, 0.875, 0.144], ["As", 0.6151, 0.125, 0.144], ["As", 0.885, 0.375, 0.144], ["As", 0.6151, 0.625, 0.144], ["As", 0.885, 0.875, 0.144], ["Ga", 0.003, 0.9994, 0.0949], ["In", 0.2537, 0.245, 0.0968], ["Ga", 0.0013, 0.5022, 0.0926], ["In", 0.2482, 0.7466, 0.093], ["Ga", 0.5013, 0.0002, 0.0995], ["In", 0.7435, 0.2629, 0.0928], ["Ga", 0.5038, 0.5013, 0.0964], ["In", 0.7596, 0.743, 0.0941], ["As", 0.1263, 0.3709, 0.0474], ["As", 0.3995, 0.1278, 0.0486], ["As", 0.1135, 0.8773, 0.042], ["As", 0.3915, 0.6193, 0.0459], ["As", 0.6144, 0.3953, 0.0436], ["As", 0.8869, 0.1288, 0.0476], ["As", 0.6176, 0.88, 0.0554], ["As", 0.8954, 0.6327, 0.0378], ["Ga", 0.007, 0.2465, 0.0009], ["In", 0.2888, 0.9765, 0.0047], ["Ga", 0.9779, 0.7906, 0.9846], ["In", 0.3028, 0.4482, 0.0005], ["Ga", 0.514, 0.2409, 0.9939], ["In", 0.7439, 0.0065, 0.0039], ["Ga", 0.5093, 0.7609, 0.0041], ["In", 0.7221, 0.5575, 0.9902], ["Zr", 0.7091, 0.1551, 0.5907], ["Zr", 0.9706, 0.4845, 0.6821], ["Zr", 0.0328, 0.6463, 0.575], ["Zr", 0.7369, 0.467, 0.7602], ["O", 0.7922, 0.4801, 0.6059], ["Zr", 0.0309, 0.2161, 0.6482], ["O", 0.3669, 0.3583, 0.6878], ["O", 0.1496, 0.2438, 0.5965], ["Zr", 0.1859, 0.4067, 0.5783], ["Zr", 0.5535, 0.7619, 0.5595], ["Zr", 0.1275, 0.9725, 0.8004], ["O", 0.635, 0.2679, 0.8808], ["O", 0.345, 0.4287, 0.6082], ["O", 0.4053, 0.8802, 0.7993], ["O", 0.2614, 0.9752, 0.9344], ["O", 0.487, 0.6105, 0.6665], ["O", 0.7178, 0.143, 0.6617], ["O", 0.3769, 0.4648, 0.7581], ["Zr", 0.2235, 0.2758, 0.8288], ["O", 0.1767, 0.2255, 0.6924], ["O", 0.1466, 0.6171, 0.7887], ["O", 0.5851, 0.3937, 0.6272], ["O", 0.5038, 0.2127, 0.6935], ["O", 0.2283, 0.6538, 0.8725], ["O", 0.0073, 0.1007, 0.7868], ["O", 0.7118, 0.8323, 0.5393], ["Zr", 0.6698, 0.5274, 0.6488], ["Zr", 0.2971, 0.5161, 0.9001], ["O", 0.1864, 0.5793, 0.5967], ["Zr", 0.8215, 0.5634, 0.8816], ["Zr", 0.0364, 0.505, 0.8153], ["Zr", 0.6151, 0.0921, 0.7135], ["Zr", 0.4011, 0.0852, 0.7999], ["Zr", 0.4495, 0.2996, 0.6327], ["Zr", 0.4868, 0.9689, 0.9187], ["O", 0.7888, 0.0102, 0.5986], ["O", 0.5261, 0.8806, 0.6109], ["Zr", 0.4836, 0.33, 0.7459], ["O", 0.965, 0.8864, 0.8083], ["O", 0.7445, 0.2942, 0.7521], ["O", 0.9789, 0.3182, 0.7064], ["Zr", 0.4497, 0.2514, 0.8955], ["O", 0.098, 0.1903, 0.9542], ["O", 0.0743, 0.7887, 0.9341], ["Zr", 0.9041, 0.2075, 0.748], ["Zr", 0.5938, 0.7898, 0.6632], ["O", 0.3992, 0.8316, 0.884], ["O", 0.6483, 0.6628, 0.8683], ["O", 0.9838, 0.6334, 0.7228], ["O", 0.1314, 0.1078, 0.5103], ["O", 0.4698, 0.133, 0.9452], ["O", 0.5854, 0.4576, 0.7157], ["O", 0.0669, 0.8121, 0.6847], ["Zr", 0.884, 0.3763, 0.5737], ["O", 0.911, 0.4709, 0.7761], ["O", 0.3243, 0.6888, 0.7466], ["O", 0.8735, 0.8528, 0.6354], ["Zr", 0.7594, 0.2891, 0.9328], ["O", 0.5622, 0.161, 0.778], ["O", 0.6331, 0.6776, 0.6099], ["O", 0.9293, 0.338, 0.96], ["O", 0.8004, 0.4876, 0.6959], ["O", 0.86, 0.8807, 0.7218], ["O", 0.949, 0.1071, 0.6918], ["Zr", 0.867, 0.8702, 0.5675], ["Zr", 0.2679, 0.7849, 0.9191], ["O", 0.846, 0.88, 0.8822], ["O", 0.0934, 0.0406, 0.6252], ["O", 0.2829, 0.9464, 0.589], ["O", 0.6101, 0.6003, 0.7772], ["O", 0.4984, 0.7838, 0.7175], ["O", 0.6075, 0.8855, 0.8814], ["O", 0.8884, 0.7016, 0.5457], ["Zr", 0.2702, 0.7245, 0.8131], ["O", 0.4359, 0.6514, 0.8258], ["O", 0.8529, 0.1692, 0.9071], ["O", 0.7644, 0.0636, 0.8269], ["O", 0.4074, 0.8565, 0.9728], ["O", 0.4665, 0.8965, 0.5271], ["O", 0.8642, 0.2516, 0.8166], ["Zr", 0.8261, 0.002, 0.6686], ["O", 0.8405, 0.6807, 0.928], ["O", 0.9614, 0.6214, 0.6372], ["O", 0.1531, 0.5108, 0.6982], ["O", 0.1014, 0.6251, 0.5074], ["O", 0.3252, 0.6385, 0.9449], ["O", 0.0698, 0.2287, 0.8662], ["Zr", 0.1664, 0.88, 0.6354], ["O", 0.0302, 0.4651, 0.5511], ["O", 0.0484, 0.0065, 0.8751], ["O", 0.6044, 0.6369, 0.5081], ["O", 0.1716, 0.8457, 0.8479], ["Zr", 0.3183, 0.1219, 0.696], ["O", 0.2724, 0.2464, 0.8982], ["O", 0.7479, 0.2762, 0.5467], ["O", 0.1885, 0.4456, 0.9448], ["O", 0.7759, 0.0746, 0.7424], ["Zr", 0.1978, 0.0913, 0.5724], ["O", 0.4223, 0.3469, 0.9629], ["O", 0.5848, 0.3792, 0.7984], ["O", 0.6017, 0.0696, 0.5364], ["O", 0.068, 0.809, 0.5864], ["O", 0.261, 0.026, 0.7603], ["Zr", 0.5464, 0.7948, 0.8326], ["O", 0.4466, 0.4452, 0.8798], ["O", 0.8776, 0.4131, 0.5034], ["Zr", 0.6914, 0.2318, 0.8172], ["Zr", 0.4773, 0.6022, 0.7339], ["Zr", 0.5651, 0.5268, 0.8385], ["Zr", 0.7298, 0.8169, 0.925], ["O", 0.9398, 0.9608, 0.5236], ["Zr", 0.9189, 0.1122, 0.8529], ["Zr", 0.8934, 0.7413, 0.6845], ["O", 0.4616, 0.0746, 0.8646], ["O", 0.3438, 0.1425, 0.632], ["Zr", 0.8083, 0.9309, 0.7828], ["O", 0.9557, 0.4473, 0.8783], ["O", 0.7236, 0.6923, 0.6858], ["Zr", 0.9931, 0.8096, 0.8712], ["O", 0.0233, 0.3929, 0.6289], ["O", 0.4083, 0.6752, 0.5729], ["O", 0.4552, 0.0209, 0.7303], ["O", 0.3313, 0.2284, 0.757], ["O", 0.6684, 0.8473, 0.7924], ["O", 0.8455, 0.8732, 0.9752], ["Zr", 0.3518, 0.8721, 0.7328], ["O", 0.1851, 0.8297, 0.7627], ["O", 0.2611, 0.7269, 0.6624], ["Zr", 0.4527, 0.0274, 0.5775], ["O", 0.6699, 0.2149, 0.9779], ["O", 0.6358, 0.9544, 0.9543], ["O", 0.8886, 0.2241, 0.6081], ["O", 0.2335, 0.094, 0.8356], ["O", 0.7382, 0.4816, 0.8324], ["O", 0.2539, 0.3667, 0.5241], ["O", 0.5427, 0.1626, 0.6057], ["O", 0.6601, 0.9403, 0.6847], ["O", 0.1345, 0.3624, 0.7822], ["Zr", 0.1501, 0.6873, 0.7185], ["Zr", 0.3434, 0.6054, 0.6229], ["Zr", 0.1729, 0.1001, 0.9048], ["O", 0.2786, 0.956, 0.6813], ["Zr", 0.065, 0.3513, 0.9142], ["O", 0.1765, 0.43, 0.8598], ["O", 0.7401, 0.4643, 0.9302], ["O", 0.6272, 0.7037, 0.9698], ["Zr", 0.225, 0.3727, 0.7241], ["O", 0.3479, 0.133, 0.5435], ["O", 0.954, 0.651, 0.847], ["O", 0.3968, 0.2582, 0.8304]]}, "structure_after_r2scan_melt": {"lattice_angstrom": [[11.782, 0.0, 0.0], [0.0, 11.782, 0.0], [0.0, 0.0, 30.688]], "sites_fractional": [["Ga", 0.0475, 0.0192, 0.4788], ["In", 0.2322, 0.2214, 0.5063], ["Ga", 0.0108, 0.4804, 0.4799], ["In", 0.2137, 0.7052, 0.4719], ["Ga", 0.5481, 0.0124, 0.4831], ["In", 0.7585, 0.2755, 0.4808], ["Ga", 0.4974, 0.5386, 0.4681], ["In", 0.734, 0.7175, 0.493], ["As", 0.1285, 0.3533, 0.4352], ["As", 0.4007, 0.1392, 0.4452], ["As", 0.1143, 0.8694, 0.4295], ["As", 0.3762, 0.638, 0.4201], ["As", 0.6161, 0.3904, 0.4314], ["As", 0.9004, 0.1366, 0.4358], ["As", 0.6339, 0.8658, 0.4355], ["As", 0.8935, 0.6284, 0.4375], ["Ga", 0.0062, 0.2542, 0.3846], ["In", 0.2659, 0.0101, 0.3894], ["Ga", 0.9915, 0.7509, 0.3837], ["In", 0.2427, 0.4868, 0.382], ["Ga", 0.5008, 0.2531, 0.3867], ["In", 0.7554, 0.004, 0.3872], ["Ga", 0.511, 0.7654, 0.3826], ["In", 0.7572, 0.5115, 0.3857], ["As", 0.1151, 0.125, 0.3359], ["As", 0.385, 0.375, 0.3359], ["As", 0.1151, 0.625, 0.3359], ["As", 0.385, 0.875, 0.3359], ["As", 0.6151, 0.125, 0.3359], ["As", 0.885, 0.375, 0.3359], ["As", 0.6151, 0.625, 0.3359], ["As", 0.885, 0.875, 0.3359], ["Ga", 0.0, 0.0, 0.2879], ["In", 0.25, 0.25, 0.2879], ["Ga", 0.0, 0.5, 0.2879], ["In", 0.25, 0.75, 0.2879], ["Ga", 0.5, 0.0, 0.2879], ["In", 0.75, 0.25, 0.2879], ["Ga", 0.5, 0.5, 0.2879], ["In", 0.75, 0.75, 0.2879], ["As", 0.1151, 0.375, 0.2399], ["As", 0.385, 0.125, 0.2399], ["As", 0.1151, 0.875, 0.2399], ["As", 0.385, 0.625, 0.2399], ["As", 0.6151, 0.375, 0.2399], ["As", 0.885, 0.125, 0.2399], ["As", 0.6151, 0.875, 0.2399], ["As", 0.885, 0.625, 0.2399], ["Ga", 0.0, 0.25, 0.192], ["In", 0.25, 0.0, 0.192], ["Ga", 0.0, 0.75, 0.192], ["In", 0.25, 0.5, 0.192], ["Ga", 0.5, 0.25, 0.192], ["In", 0.75, 0.0, 0.192], ["Ga", 0.5, 0.75, 0.192], ["In", 0.75, 0.5, 0.192], ["As", 0.1151, 0.125, 0.144], ["As", 0.385, 0.375, 0.144], ["As", 0.1151, 0.625, 0.144], ["As", 0.385, 0.875, 0.144], ["As", 0.6151, 0.125, 0.144], ["As", 0.885, 0.375, 0.144], ["As", 0.6151, 0.625, 0.144], ["As", 0.885, 0.875, 0.144], ["Ga", 0.0041, 0.9977, 0.0972], ["In", 0.2481, 0.2499, 0.0958], ["Ga", 0.9948, 0.5003, 0.0944], ["In", 0.244, 0.7612, 0.0957], ["Ga", 0.5016, 0.0024, 0.0958], ["In", 0.7467, 0.2503, 0.0941], ["Ga", 0.5062, 0.4953, 0.0974], ["In", 0.7476, 0.7518, 0.0934], ["As", 0.1166, 0.381, 0.0457], ["As", 0.3825, 0.1161, 0.0449], ["As", 0.0956, 0.8686, 0.0482], ["As", 0.383, 0.6183, 0.0572], ["As", 0.6183, 0.3831, 0.0395], ["As", 0.8865, 0.121, 0.0476], ["As", 0.6121, 0.884, 0.0455], ["As", 0.8579, 0.6215, 0.0388], ["Ga", 0.0205, 0.2304, 0.0014], ["In", 0.246, 0.9793, 0.0021], ["Ga", 0.9228, 0.7473, 0.9776], ["In", 0.2732, 0.4931, 0.0045], ["Ga", 0.4852, 0.2593, 0.0021], ["In", 0.7551, 0.0044, 0.9936], ["Ga", 0.475, 0.7555, 0.0088], ["In", 0.6939, 0.5515, 0.9816], ["Zr", 0.5868, 0.3449, 0.6687], ["Zr", 0.8858, 0.5108, 0.6818], ["Zr", 0.7739, 0.7204, 0.6078], ["Zr", 0.0062, 0.3443, 0.8], ["O", 0.6527, 0.1791, 0.671], ["Zr", 0.0127, 0.22, 0.6985], ["O", 0.9943, 0.3756, 0.6674], ["O", 0.8552, 0.5475, 0.6193], ["Zr", 0.5196, 0.3879, 0.5664], ["Zr", 0.3028, 0.9327, 0.5464], ["Zr", 0.0873, 0.9117, 0.7292], ["O", 0.5857, 0.4585, 0.8042], ["O", 0.9518, 0.8729, 0.687], ["O", 0.1435, 0.8972, 0.6624], ["O", 0.0262, 0.5438, 0.8839], ["O", 0.685, 0.09, 0.5015], ["O", 0.7371, 0.0199, 0.8703], ["O", 0.1743, 0.7574, 0.7372], ["Zr", 0.1572, 0.1273, 0.7948], ["O", 0.6606, 0.0494, 0.5917], ["O", 0.1506, 0.7551, 0.8724], ["O", 0.419, 0.503, 0.5194], ["O", 0.8545, 0.1665, 0.7012], ["O", 0.5157, 0.4541, 0.919], ["O", 0.9375, 0.3199, 0.8625], ["O", 0.4965, 0.6656, 0.7846], ["Zr", 0.4555, 0.6845, 0.5544], ["Zr", 0.1624, 0.5903, 0.8488], ["O", 0.1264, 0.2839, 0.7466], ["Zr", 0.8626, 0.5713, 0.887], ["Zr", 0.6688, 0.6759, 0.812], ["Zr", 0.5483, 0.9133, 0.6024], ["Zr", 0.4324, 0.1941, 0.8074], ["Zr", 0.334, 0.2053, 0.6155], ["Zr", 0.5845, 0.0751, 0.9085], ["O", 0.3825, 0.8239, 0.5981], ["O", 0.8791, 0.0266, 0.6056], ["Zr", 0.8058, 0.8221, 0.7226], ["O", 0.0342, 0.1607, 0.6391], ["O", 0.2131, 0.2828, 0.6558], ["O", 0.0927, 0.0797, 0.7295], ["Zr", 0.1255, 0.5915, 0.7481], ["O", 0.0881, 0.1198, 0.9655], ["O", 0.9174, 0.132, 0.9015], ["Zr", 0.7337, 0.4347, 0.7645], ["Zr", 0.3601, 0.7804, 0.7657], ["O", 0.7198, 0.1532, 0.9553], ["O", 0.8117, 0.6855, 0.937], ["O", 0.3759, 0.3613, 0.7752], ["O", 0.1986, 0.0429, 0.5034], ["O", 0.4932, 0.2067, 0.9416], ["O", 0.5847, 0.745, 0.5886], ["O", 0.1466, 0.2686, 0.8332], ["Zr", 0.2444, 0.475, 0.5503], ["O", 0.3126, 0.1019, 0.8358], ["O", 0.7142, 0.2579, 0.8735], ["O", 0.7663, 0.6165, 0.551], ["Zr", 0.8197, 0.2713, 0.9279], ["O", 0.4933, 0.9024, 0.758], ["O", 0.6138, 0.3172, 0.736], ["O", 0.9732, 0.3126, 0.9528], ["O", 0.2254, 0.4863, 0.7111], ["O", 0.7479, 0.0609, 0.7893], ["O", 0.7868, 0.2736, 0.7872], ["Zr", 0.785, 0.0089, 0.5463], ["Zr", 0.2213, 0.7469, 0.9424], ["O", 0.3421, 0.8578, 0.8205], ["O", 0.6644, 0.3466, 0.5359], ["O", 0.9115, 0.3356, 0.5852], ["O", 0.9342, 0.7721, 0.6006], ["O", 0.3978, 0.5547, 0.5959], ["O", 0.3334, 0.8169, 0.9904], ["O", 0.4889, 0.9419, 0.5334], ["Zr", 0.4285, 0.0356, 0.7164], ["O", 0.2238, 0.3115, 0.9155], ["O", 0.4716, 0.314, 0.8553], ["O", 0.9396, 0.8996, 0.8758], ["O", 0.0677, 0.7155, 0.9608], ["O", 0.4647, 0.942, 0.6609], ["O", 0.7487, 0.604, 0.7607], ["Zr", 0.7085, 0.1662, 0.7391], ["O", 0.1918, 0.9256, 0.9345], ["O", 0.7051, 0.8766, 0.6351], ["O", 0.131, 0.9454, 0.7994], ["O", 0.562, 0.6549, 0.5029], ["O", 0.1169, 0.4729, 0.8008], ["O", 0.7332, 0.4415, 0.6939], ["Zr", 0.756, 0.0448, 0.6505], ["O", 0.1851, 0.4722, 0.6103], ["O", 0.0549, 0.6706, 0.8039], ["O", 0.6319, 0.4442, 0.6109], ["O", 0.7996, 0.696, 0.6761], ["Zr", 0.2949, 0.3118, 0.7164], ["O", 0.0163, 0.6267, 0.695], ["O", 0.3952, 0.1829, 0.6802], ["O", 0.8187, 0.7175, 0.8527], ["O", 0.3126, 0.1552, 0.7553], ["Zr", 0.7983, 0.449, 0.5666], ["O", 0.3405, 0.5304, 0.8618], ["O", 0.3731, 0.3584, 0.9827], ["O", 0.9637, 0.0281, 0.531], ["O", 0.5391, 0.1132, 0.761], ["O", 0.3754, 0.6964, 0.6915], ["Zr", 0.4534, 0.6275, 0.9106], ["O", 0.2961, 0.587, 0.9469], ["O", 0.8756, 0.425, 0.5052], ["Zr", 0.6265, 0.4196, 0.869], ["Zr", 0.4176, 0.5148, 0.803], ["Zr", 0.3886, 0.3299, 0.9164], ["Zr", 0.7645, 0.8586, 0.8936], ["O", 0.1249, 0.3603, 0.5385], ["Zr", 0.0285, 0.996, 0.924], ["Zr", 0.8295, 0.1522, 0.8364], ["O", 0.204, 0.6892, 0.6397], ["O", 0.1618, 0.176, 0.5766], ["Zr", 0.0241, 0.8282, 0.8256], ["O", 0.941, 0.8513, 0.7673], ["O", 0.5866, 0.6041, 0.8681], ["Zr", 0.3083, 0.8292, 0.6596], ["O", 0.1409, 0.571, 0.5073], ["O", 0.7545, 0.8506, 0.5394], ["O", 0.4967, 0.2738, 0.6133], ["O", 0.3011, 0.9195, 0.7208], ["O", 0.5386, 0.0858, 0.843], ["O", 0.8921, 0.9042, 0.9596], ["Zr", 0.0534, 0.04, 0.5891], ["O", 0.1566, 0.9118, 0.5758], ["O", 0.32, 0.7667, 0.522], ["Zr", 0.0716, 0.3222, 0.6065], ["O", 0.7594, 0.4493, 0.925], ["O", 0.6546, 0.9353, 0.9398], ["O", 0.7301, 0.9795, 0.7109], ["O", 0.9784, 0.1589, 0.8011], ["O", 0.7735, 0.4932, 0.8385], ["O", 0.3413, 0.3173, 0.5578], ["O", 0.4252, 0.4201, 0.68], ["O", 0.7061, 0.8193, 0.7764], ["O", 0.9189, 0.4318, 0.7511], ["Zr", 0.6123, 0.9541, 0.8034], ["Zr", 0.0402, 0.7549, 0.6488], ["Zr", 0.3038, 0.9504, 0.8735], ["O", 0.1226, 0.07, 0.8759], ["Zr", 0.0823, 0.2386, 0.8946], ["O", 0.3671, 0.7674, 0.9013], ["O", 0.2798, 0.6198, 0.7858], ["O", 0.5512, 0.6628, 0.9667], ["Zr", 0.3136, 0.5551, 0.6575], ["O", 0.3556, 0.0538, 0.5915], ["O", 0.6235, 0.8342, 0.8527], ["O", 0.4275, 0.0009, 0.9091]]}, "structure_after_r2scan": {"lattice_angstrom": [[11.782, 0.0, 0.0], [0.0, 11.782, 0.0], [0.0, 0.0, 30.688]], "sites_fractional": [["Ga", 0.0395, 0.0146, 0.4761], ["In", 0.2271, 0.2172, 0.5072], ["Ga", 0.0147, 0.4741, 0.4816], ["In", 0.2145, 0.7023, 0.4725], ["Ga", 0.545, 0.0041, 0.4841], ["In", 0.7457, 0.2638, 0.4811], ["Ga", 0.4969, 0.5309, 0.4683], ["In", 0.7333, 0.7109, 0.4938], ["As", 0.1284, 0.3461, 0.4358], ["As", 0.3954, 0.1316, 0.4456], ["As", 0.113, 0.8647, 0.4302], ["As", 0.3733, 0.631, 0.4205], ["As", 0.6117, 0.3824, 0.4306], ["As", 0.8962, 0.1365, 0.4341], ["As", 0.6306, 0.8601, 0.4349], ["As", 0.8942, 0.6241, 0.4389], ["Ga", 0.0033, 0.2525, 0.3828], ["In", 0.2621, 0.0066, 0.3892], ["Ga", 0.99, 0.745, 0.3838], ["In", 0.2398, 0.485, 0.383], ["Ga", 0.4958, 0.2479, 0.3861], ["In", 0.7541, 0.0005, 0.3874], ["Ga", 0.5064, 0.7592, 0.3825], ["In", 0.7583, 0.5075, 0.3859], ["As", 0.1151, 0.125, 0.3359], ["As", 0.385, 0.375, 0.3359], ["As", 0.1151, 0.625, 0.3359], ["As", 0.385, 0.875, 0.3359], ["As", 0.6151, 0.125, 0.3359], ["As", 0.885, 0.375, 0.3359], ["As", 0.6151, 0.625, 0.3359], ["As", 0.885, 0.875, 0.3359], ["Ga", 0.0, 0.0, 0.2879], ["In", 0.25, 0.25, 0.2879], ["Ga", 0.0, 0.5, 0.2879], ["In", 0.25, 0.75, 0.2879], ["Ga", 0.5, 0.0, 0.2879], ["In", 0.75, 0.25, 0.2879], ["Ga", 0.5, 0.5, 0.2879], ["In", 0.75, 0.75, 0.2879], ["As", 0.1151, 0.375, 0.2399], ["As", 0.385, 0.125, 0.2399], ["As", 0.1151, 0.875, 0.2399], ["As", 0.385, 0.625, 0.2399], ["As", 0.6151, 0.375, 0.2399], ["As", 0.885, 0.125, 0.2399], ["As", 0.6151, 0.875, 0.2399], ["As", 0.885, 0.625, 0.2399], ["Ga", 0.0, 0.25, 0.192], ["In", 0.25, 0.0, 0.192], ["Ga", 0.0, 0.75, 0.192], ["In", 0.25, 0.5, 0.192], ["Ga", 0.5, 0.25, 0.192], ["In", 0.75, 0.0, 0.192], ["Ga", 0.5, 0.75, 0.192], ["In", 0.75, 0.5, 0.192], ["As", 0.1151, 0.125, 0.144], ["As", 0.385, 0.375, 0.144], ["As", 0.1151, 0.625, 0.144], ["As", 0.385, 0.875, 0.144], ["As", 0.6151, 0.125, 0.144], ["As", 0.885, 0.375, 0.144], ["As", 0.6151, 0.625, 0.144], ["As", 0.885, 0.875, 0.144], ["Ga", 0.0023, 0.0005, 0.0962], ["In", 0.2498, 0.2495, 0.0946], ["Ga", 0.9945, 0.5025, 0.0931], ["In", 0.2377, 0.7611, 0.0958], ["Ga", 0.4995, 0.0005, 0.0958], ["In", 0.7485, 0.2548, 0.0925], ["Ga", 0.5055, 0.4934, 0.0964], ["In", 0.7452, 0.754, 0.0942], ["As", 0.1152, 0.3771, 0.0449], ["As", 0.3812, 0.1167, 0.0447], ["As", 0.0909, 0.8687, 0.0471], ["As", 0.3814, 0.6213, 0.0576], ["As", 0.6174, 0.3832, 0.0393], ["As", 0.8859, 0.1226, 0.0471], ["As", 0.6117, 0.8833, 0.0453], ["As", 0.8599, 0.6243, 0.0393], ["Ga", 0.0226, 0.2282, 0.0006], ["In", 0.2495, 0.9714, 0.0027], ["Ga", 0.9234, 0.7473, 0.979], ["In", 0.2736, 0.4906, 0.0041], ["Ga", 0.4834, 0.2574, 1.0], ["In", 0.7565, 0.0002, 0.9938], ["Ga", 0.4741, 0.7546, 0.0086], ["In", 0.6951, 0.5521, 0.9817], ["Zr", 0.5876, 0.3392, 0.6698], ["Zr", 0.8929, 0.5006, 0.6797], ["Zr", 0.7751, 0.7098, 0.6067], ["Zr", 0.0049, 0.3336, 0.7962], ["O", 0.6562, 0.1741, 0.6722], ["Zr", 0.021, 0.1965, 0.6959], ["O", 0.9933, 0.3594, 0.667], ["O", 0.8679, 0.5324, 0.6165], ["Zr", 0.5172, 0.3887, 0.5695], ["Zr", 0.2998, 0.9257, 0.5488], ["Zr", 0.0834, 0.8927, 0.7302], ["O", 0.5912, 0.4666, 0.8032], ["O", 0.9492, 0.8566, 0.6868], ["O", 0.148, 0.8764, 0.6654], ["O", 0.0264, 0.5333, 0.8867], ["O", 0.6799, 0.0878, 0.5018], ["O", 0.7412, 0.0177, 0.8695], ["O", 0.1752, 0.7435, 0.7412], ["Zr", 0.156, 0.1072, 0.7962], ["O", 0.6552, 0.042, 0.594], ["O", 0.1483, 0.7404, 0.8741], ["O", 0.4146, 0.4976, 0.5199], ["O", 0.8607, 0.1481, 0.7003], ["O", 0.5185, 0.4529, 0.9201], ["O", 0.9421, 0.3099, 0.8601], ["O", 0.4909, 0.6621, 0.7888], ["Zr", 0.4535, 0.6757, 0.5546], ["Zr", 0.1628, 0.5759, 0.8513], ["O", 0.1199, 0.2727, 0.7456], ["Zr", 0.865, 0.5714, 0.8859], ["Zr", 0.6636, 0.6727, 0.8112], ["Zr", 0.5485, 0.9023, 0.6035], ["Zr", 0.4351, 0.1889, 0.8067], ["Zr", 0.3367, 0.1961, 0.6163], ["Zr", 0.5889, 0.0741, 0.9082], ["O", 0.3836, 0.815, 0.5975], ["O", 0.8785, 0.0228, 0.6035], ["Zr", 0.8032, 0.8034, 0.7213], ["O", 0.0355, 0.1455, 0.6353], ["O", 0.2106, 0.2668, 0.6568], ["O", 0.0993, 0.0612, 0.7287], ["Zr", 0.1189, 0.5789, 0.7499], ["O", 0.0906, 0.1182, 0.9647], ["O", 0.9205, 0.1285, 0.9021], ["Zr", 0.7394, 0.4373, 0.7634], ["Zr", 0.3547, 0.7719, 0.7691], ["O", 0.7204, 0.1561, 0.9559], ["O", 0.8157, 0.6887, 0.9358], ["O", 0.3788, 0.3518, 0.7733], ["O", 0.1829, 0.0355, 0.5076], ["O", 0.4956, 0.2109, 0.9396], ["O", 0.5846, 0.7319, 0.5892], ["O", 0.1467, 0.255, 0.831], ["Zr", 0.2474, 0.4695, 0.5509], ["O", 0.3164, 0.0912, 0.8352], ["O", 0.7153, 0.258, 0.873], ["O", 0.7661, 0.6083, 0.5503], ["Zr", 0.82, 0.2697, 0.9275], ["O", 0.4892, 0.8999, 0.7635], ["O", 0.6195, 0.3145, 0.7374], ["O", 0.972, 0.3093, 0.9518], ["O", 0.2238, 0.4753, 0.7109], ["O", 0.7508, 0.0596, 0.789], ["O", 0.8054, 0.2762, 0.7842], ["Zr", 0.7786, 0.0032, 0.5472], ["Zr", 0.221, 0.7418, 0.9404], ["O", 0.3271, 0.8511, 0.8222], ["O", 0.6609, 0.3484, 0.5363], ["O", 0.9138, 0.3172, 0.584], ["O", 0.9338, 0.7634, 0.5989], ["O", 0.3998, 0.5436, 0.5963], ["O", 0.3356, 0.8129, 0.9886], ["O", 0.4867, 0.9317, 0.5345], ["Zr", 0.4289, 0.0231, 0.7181], ["O", 0.2217, 0.3201, 0.9114], ["O", 0.4747, 0.3183, 0.853], ["O", 0.9401, 0.899, 0.8765], ["O", 0.0671, 0.7181, 0.9619], ["O", 0.4677, 0.9306, 0.6628], ["O", 0.7473, 0.61, 0.7591], ["Zr", 0.7144, 0.1663, 0.7383], ["O", 0.1942, 0.9216, 0.9336], ["O", 0.7065, 0.8651, 0.6342], ["O", 0.1146, 0.9316, 0.7997], ["O", 0.5636, 0.6464, 0.5027], ["O", 0.1207, 0.4592, 0.8028], ["O", 0.7397, 0.4354, 0.6941], ["Zr", 0.7581, 0.0352, 0.6512], ["O", 0.1864, 0.4614, 0.6112], ["O", 0.0509, 0.6525, 0.807], ["O", 0.6315, 0.4381, 0.6143], ["O", 0.8012, 0.6786, 0.6737], ["Zr", 0.2929, 0.2972, 0.7166], ["O", 0.0229, 0.6176, 0.6933], ["O", 0.3941, 0.1702, 0.6806], ["O", 0.8324, 0.7166, 0.8501], ["O", 0.3132, 0.1434, 0.7566], ["Zr", 0.8024, 0.4386, 0.5651], ["O", 0.3448, 0.5204, 0.8638], ["O", 0.3706, 0.357, 0.981], ["O", 0.9519, 0.0237, 0.5266], ["O", 0.5437, 0.1093, 0.7592], ["O", 0.3754, 0.6803, 0.6915], ["Zr", 0.4576, 0.6276, 0.91], ["O", 0.2974, 0.5851, 0.9458], ["O", 0.879, 0.4199, 0.5056], ["Zr", 0.6305, 0.42, 0.8686], ["Zr", 0.4147, 0.5014, 0.8035], ["Zr", 0.3888, 0.3382, 0.9141], ["Zr", 0.7693, 0.8554, 0.894], ["O", 0.1247, 0.3588, 0.5381], ["Zr", 0.0281, 0.9922, 0.9247], ["Zr", 0.8352, 0.1483, 0.8367], ["O", 0.2085, 0.6804, 0.6363], ["O", 0.1659, 0.173, 0.5753], ["Zr", 0.0123, 0.8096, 0.8265], ["O", 0.9375, 0.8271, 0.7667], ["O", 0.5965, 0.6038, 0.871], ["Zr", 0.3108, 0.8156, 0.6603], ["O", 0.143, 0.5641, 0.507], ["O", 0.7516, 0.8444, 0.541], ["O", 0.4983, 0.2665, 0.6134], ["O", 0.3026, 0.9068, 0.722], ["O", 0.5442, 0.0871, 0.8428], ["O", 0.8927, 0.9024, 0.9608], ["Zr", 0.0509, 0.0383, 0.5825], ["O", 0.1527, 0.9058, 0.5809], ["O", 0.3171, 0.7585, 0.5238], ["Zr", 0.0717, 0.3148, 0.6058], ["O", 0.7598, 0.4488, 0.9242], ["O", 0.6599, 0.9326, 0.939], ["O", 0.7324, 0.9642, 0.7097], ["O", 0.9799, 0.1443, 0.8009], ["O", 0.7787, 0.4917, 0.8376], ["O", 0.3434, 0.3123, 0.5588], ["O", 0.4223, 0.4054, 0.6796], ["O", 0.7009, 0.8172, 0.7753], ["O", 0.9289, 0.4485, 0.7506], ["Zr", 0.6174, 0.9532, 0.8037], ["Zr", 0.0433, 0.7455, 0.646], ["Zr", 0.3056, 0.9471, 0.8762], ["O", 0.1277, 0.0649, 0.8758], ["Zr", 0.085, 0.2355, 0.8926], ["O", 0.369, 0.7678, 0.9008], ["O", 0.2784, 0.605, 0.7883], ["O", 0.5495, 0.6616, 0.9663], ["Zr", 0.3088, 0.5417, 0.6589], ["O", 0.358, 0.0431, 0.5922], ["O", 0.6323, 0.8293, 0.8524], ["O", 0.4344, 0.9986, 0.9096]]}, "definitions": "The barrier for holes is the channel's valence edge less the insulator's, and that for electrons is the insulator's conduction edge less the channel's. By our own rule, the glass's valence edge passes over one filled level for every 20 anions, which in oxides usually puts it 0.2 to 0.7 eV under the highest, and with nitrogen can put it further. Its conduction edge passes over up to as many empty levels that are spread over fewer than ten atoms.", "run_times": ["r²SCAN and HSE06 on the channel's crystal in our DFT code (8 atoms): 279 s on 16 vCPUs (AMD EPYC).", "melt, quench and vibrations of the glass with PET-MAD, 6 runs (99 atoms): 888 to 1,535 s each on 4 vCPUs (AMD EPYC, Intel Xeon).", "r²SCAN relaxation of the glass in our DFT code, 6 runs (99 atoms): 70 to 394 s each on 16 vCPUs (AMD EPYC, Intel Xeon).", "levels of the glass in our DFT code, once with HSE06 and twice with dielectric-dependent PBE0, 6 runs (99 atoms): 195 to 486 s each on 16 vCPUs (AMD EPYC, Intel Xeon).", "melt and quench of the insulator on the channel with PET-MAD, 4 runs (238 atoms): 950 to 1,294 s each on 16 vCPUs (AMD EPYC).", "r²SCAN dynamics of the stack in our DFT code, 156 runs (238 atoms): 785 to 3,862 s each on 16 vCPUs (AMD EPYC, Intel Xeon).", "r²SCAN relaxation of the stack in our DFT code, 8 runs (238 atoms): 218 to 543 s each on 16 vCPUs (AMD EPYC, Intel Xeon)."]}